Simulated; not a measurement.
{"formula": "Tl2MnI2Br4", "space_group": "C2/m", "property": "orbital make-up of the electronic states", "method": {"name": "r²SCAN+U+rVV10 (U = 1.7 eV on Mn), with Löwdin's projections of the states", "program": "our DFT code", "known_error": "In our tests on eleven compounds of Cr to Ni, VASP's U, which acts on other orbitals than our DFT code's, gave the d states 1 to 9 points more of the valence edge, in one made the lowest empty state another band's, and moved the d states' centre up by up to 0.4 eV and the anion's p down by up to 0.6 in the five where those were compared, while another choice of orbitals often changes a share by 10 to 60% of itself."}, "notes": ["Our DFT code projects the states on free atoms' orbitals, made orthogonal by Löwdin's method, and our own script averages over energy, so counts and shares are approximate.", "A shell's centre is the mean energy of the middle 80% of its filled states, over all its element's atoms, and its marks are the means around their 10% and 90% points. Its count includes its share of the bonds, so a formally empty shell has one too.", "Energies are from the Fermi level, and states are counted down to −12 eV, or −17 for Tl 6s, Tl 6p, I 5p and Br 4p. A shell may have gaps between its marks, so its centre is a mean and needn't be a level. Weight in a distant band can pull a mark far out, and the centre too.", "The U lowers the filled states of the shell that it acts on and raises the empty ones, so these figures depend on its size.", "Densities of states are of both spins, and are converged to about 5%, except beside narrow peaks and in dips. Those at the Fermi level are averaged over about 0.1 eV, so beside a steep edge they take in its tail.", "The rest of the states lies in shells that aren't named, such as most elements' outer s, or in no orbital, as between the atoms. Most metals' empty p shells aren't projected on, so their neighbours' counts and shares take in part of that weight.", "These states are calculated without spin–orbit coupling, which would split Br 4p, I 5p and Tl 6p.", "The remaining notes are on the crystal's structure and ground state.", "A non-collinear magnetic order, of which none was calculated, may be lower.", "r²SCAN+U+rVV10 can choose the wrong magnetic order, or give one to a crystal that really has none."], "caution": "The crystal's structure or ground state is in some doubt; see the notes after the results.", "structure": {"cell": {"a": 11.62, "b": 7.308, "c": 8.815, "beta": 129.81}, "sites": [["Tl", "4i", 0.2543, 0, 0.7299], ["Mn", "2a", 0, 0, 0], ["I", "4i", 0.3163, 0, 0.3642], ["Br", "8j", 0.0431, 0.2378, 0.8451]], "relaxed_in": "r²SCAN+U+rVV10 (U = 1.7 eV on Mn)", "starting_structure": "a calculated one from the Alexandria database"}, "values": {"filled_shells": {"Tl 6s": {"electrons_per_atom": 2.0, "centre_eV": -4.09, "lower_mark_eV": -5.2, "upper_mark_eV": -1.3}, "Tl 6p": {"electrons_per_atom": 0.8, "centre_eV": null, "lower_mark_eV": null, "upper_mark_eV": -1.2}, "Mn 3d": {"electrons_per_atom": 5.2, "centre_eV": -4.22, "lower_mark_eV": -5.0, "upper_mark_eV": -2.0}, "I 5p": {"electrons_per_atom": 5.2, "centre_eV": -1.59, "lower_mark_eV": -4.0, "upper_mark_eV": -0.5}, "Br 4p": {"electrons_per_atom": 5.4, "centre_eV": -2.34, "lower_mark_eV": -4.4, "upper_mark_eV": -0.9}}, "states_at_the_fermi_level_per_eV_per_atom": 0.026, "mean_states_per_eV_per_atom_in_ranges_from_the_fermi_level": {"−1.5 to 0 eV": 1.01, "−0.3 to 0 eV": 0.11, "0 to 0.3 eV": 0.047, "0 to 1.5 eV": 0.15}, "shares_at_the_fermi_level_percent": {"I 5p": 69, "Br 4p": 24, "Mn 3d": 2, "Tl 6s": 1, "Tl 6p": 1, "the rest": 3}, "states_at_the_fermi_level_per_eV_per_atom_of_its_element": {"Tl 6s": 0.001, "Tl 6p": 0.001, "Mn 3d": 0.004, "I 5p": 0.08, "Br 4p": 0.014}}, "ground_state": {"method": "r²SCAN+U+rVV10", "program": "our DFT code", "energy_above_hull_meV_per_atom": 128, "magnetic_order": "ferromagnetic", "kind_of_order_is_decided_in_this_method": false}, "notes_on_the_results": {"notes": ["Part of Tl 6p lies far down, among the s bands, which pull its lower mark down to −14.5 eV, and can pull its centre too, which comes out at −4.43 eV, so neither is given as a value.", "Within 1.5 eV of the Fermi level the density of states, per eV and atom and averaged over about 0.1 eV, is highest (1.63) at −1.35 eV. It stays above half of that from −2.28 to −0.48 eV, which reaches beyond those 1.5 eV. Within 1.5 eV of the Fermi level it is lowest (0.000) at the upper end of that range.", "The remaining notes are on the crystal's structure and ground state.", "The crystal's relaxation moved far from the starting structure.", "The crystal's relaxation began in space group I4/mmm with 9 atoms in the primitive cell, and didn't keep that symmetry.", "The magnetic order is undecided, since the lowest states are too close to rank with confidence.", "The gap depends on the order: in r²SCAN+U+rVV10 and on the same k-points, another state, with opposed spins and no net moment, has a gap of 0.26 eV.", "The electrons with a U may settle in several states, and this is the lowest that a search found in this cell.", "The crystal comes out as a metal with its U, which suits insulators: a U favours moments, and an order of charges or orbitals that would open a gap can be missed.", "Spin–orbit coupling takes the ground state's density of states at the Fermi level from 0.03 to 0.05 per eV per atom."]}, "run_times": {"this_property": ["Our DFT code, r²SCAN+U+rVV10 single point with density of states (9 atoms, 7×7×7 k-mesh, 12×12×12 k-mesh for the density of states, spin-polarised): 3.8 min on 16 vCPUs (Intel Xeon)."]}}